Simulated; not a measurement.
{"formula": "C14H12Ag2N8S2", "space_group": "Aea2", "property": "point defect", "of": {"defect": "H vacancy", "site": ["H", "8b", 0.0614, 0.3282, 0.5173]}, "method": {"name": "r²SCAN+rVV10 supercell at one k-point, searched from several starting structures in PBEsol, corrected for its size, and set against HSE06's band edges", "program": "VASP 6.6.1, with our DFT code for the band edges and the permittivity, and pydefect 0.10.1 for the correction"}, "notes": ["The remaining notes are on the crystal's structure and ground state.", "r²SCAN+rVV10 puts Cu's and Ag's filled d levels too high, so such a compound's gap is typically 0.6 to 1.1 eV too narrow, and can close."], "caution": "Some of these results are doubtful; see the notes after them.", "structure": {"cell": {"a": 12.312, "b": 21.128, "c": 6.595}, "sites": [["Ag", "8b", 0.2194, 0.2375, -0.0183], ["C", "8b", 0.0303, 0.2167, 0.3424], ["C", "8b", 0.0992, 0.4238, 0.6109], ["C", "8b", 0.1241, 0.3623, 0.553], ["C", "8b", 0.1347, 0.496, 0.1491], ["C", "8b", 0.1598, 0.059, 0.7381], ["C", "8b", 0.1953, 0.3853, 0.078], ["C", "8b", 0.2208, 0.4485, 0.1238], ["N", "8b", 0.0396, 0.4782, 0.0889], ["N", "8b", 0.0504, 0.2548, 0.8632], ["N", "8b", 0.1759, 0.4669, 0.6461], ["N", "8b", 0.2277, 0.3428, 0.5415], ["H", "8b", 0.0153, 0.4383, 0.631], ["H", "8b", 0.0614, 0.3282, 0.5173], ["H", "8b", 0.1096, 0.0952, 0.6666], ["H", "8b", 0.1115, 0.3696, 0.0712], ["H", "8b", 0.1421, 0.059, 0.9008], ["H", "8b", 0.2457, 0.0695, 0.7204], ["S", "8b", 0.1403, 0.1741, 0.3028]], "relaxed_in": "r²SCAN+rVV10", "starting_structure": "a measured one from the Crystallography Open Database"}, "values": {"host_band_gap_eV": 2.56, "stable_charges": [1], "further_charges_may_be_stable": true, "transition_levels": [], "formation_energy_with_fermi_level_at_valence_band_top_eV": {"+1": -0.42}, "formation_energy_with_fermi_level_in_mid_gap_eV": 0.86, "growth_for_these_energies": {"chemical_potentials_from_elements_at_0_K_eV": {"H": -0.48}, "in_equilibrium_with": ["the phases into which the crystal would decompose, in its place", "elemental C", "solid C₃H₆N₆", "solid (NH₄)₂S₅ from the Materials Project", "solid (NH₄)₂S from OQMD"]}}, "ground_state": {"method": "r²SCAN+rVV10", "program": "our DFT code", "energy_above_hull_meV_per_atom": 279, "magnetic_order": "none"}, "notes_on_the_results": {"notes": ["Charges from +3 to −1 were calculated, in a supercell of 152 atoms whose images lie 11.1 Å apart. There, at one mean-value k-point, away from Γ, VASP relaxed eleven defect structures with PBEsol, and then, with r²SCAN+rVV10, the best at each charge that the defect held. A relaxation stops, often at its first step in the second functional, once it is predicted to gain under 4 meV more in the first or 8 meV in the second, and that gain is counted. One that runs out of steps may have up to 50 meV left. The size correction (after Kumagai and Oba) uses a static permittivity taken as 4.1 to 5.2 by axis. In our DFT code's perturbation theory with r²SCAN a polar vibration is too near zero in frequency to fix the permittivity, and that vibration is taken as real and very soft. Of three sites it is on the one that is lowest at a charge of +1, by 1.61 and 1.64 eV in PBEsol. Its other charges were started only there, and on another site its levels may differ. Of the six sites that H has, only three were calculated.", "Aligned by the mean electrostatic potential, HSE06's valence-band top lies 0.50 eV below r²SCAN+rVV10's, and its conduction-band bottom 0.42 eV above r²SCAN+rVV10's, whose gap is 1.63 eV with the supercell's settings. Unless it is said below, a deep level stays put while those edges move, so its depth changes by that edge's shift.", "At a charge of +1, one N atom nearby moves 1.6 Å towards the site, and then has 2 C at 1.21 to 1.37 Å. At a charge of −1, its nearest C (at first 1.08 Å away) moves by under 0.05 Å on average.", "By these energies the crystal can't form from H₂ and N₂ at 1000 K and 1 bar (−0.71 eV for H and −1.03 eV for N), so, of the growths that its competing phases allow, the one that needs the least of those gases is taken, whether or not it is the best. These energies put the crystal 279 meV per atom above its competing phases of other formulas, so it is taken as level with them, which narrows the chemical potentials' range or fixes them.", "At a charge of −1, but for the move of the conduction-band bottom to HSE06's, electrons are bound hardly more deeply than in the perfect crystal, if at all, and may lie on the host. So that charge isn't counted. A separate search, for the crystal's doping limits, found this defect lower, with a formation energy at the valence-band top of 2.90 eV at a charge of −1, though perhaps on another site. So a stable charge or a level may be missing or wrong here. Whether a charge more negative than +1 is stable isn't known, since that turns on an energy that this method can't give.", "These numbers aren't settled, and are only for information. With the Fermi level at the valence-band top, the formation energy came out at 2.03 eV at a charge of 0 and 4.44 eV at −1. Counted from the valence-band top, the runs put the level (+1/−1) at 2.43 eV.", "With the Fermi level less than 0.42 eV above the valence-band top its energy is below zero, so it would form until it had pushed the Fermi level back. No growth is in equilibrium with so unstable a crystal. Its own atoms' chemical potentials are on average 0.28 eV higher than those that are used, and one element's may be many times that, which would shift the formation energies, but not the levels.", "Only the nearest neighbours are listed, so longer bonds may be left out. HSE06 often makes so wide a gap too narrow, by a few tenths of an eV or, in the widest, by over 2 eV, so levels may lie further from one edge or both than is given, and one just inside the true gap may be missed. The edges' error also passes into the formation energies of charged states, and of those with a shallow or localised carrier.", "The remaining notes are on the crystal's structure and ground state.", "Its volume ends 8% smaller and its cell's c ends 6% shorter than in the measured structure from which it began."], "on_the_method": {"known_error": "This sort of defect wasn't checked systematically, but donors' levels deeper than 0.1 eV were 0.4 eV from measured ones on average, and anion vacancies' 0.6 eV; formation energies were 0.5 eV off for Schottky and Frenkel pairs, nearly all in halides, and a like calculation of neutral oxygen vacancies was 0.8 eV off."}}, "run_times": {"this_property": ["Our DFT code, r²SCAN single point, 2 runs (76 atoms): 12 s (12 k-points) and 24 s (48 k-points) on 16 vCPUs (AMD EPYC).", "Our DFT code, r²SCAN single point with band energies, 3 runs (76 atoms): from 19 s (12 k-points, bands at 9 k-points) to 30 s (12 k-points, bands at 35 k-points) on 16 vCPUs, summing to 78 s.", "Our DFT code, HSE06 single point (76 atoms, 12 k-points): 3.8 min on 32 vCPUs (Intel Xeon).", "Our DFT code, r²SCAN DFPT Γ-point phonons, permittivity and Born charges with their ground state (76 atoms, 24 k-points, further k-points of its own for the field's response): 14 min on 16 vCPUs (Intel Xeon).", "pydefect, finite-size charge corrections, 11 runs: 2 to 5 s each on 4 vCPUs, summing to 34 s.", "Its runs, timed or not, include those on the perfect crystal, and any on an element, but not those behind its hull of competing phases."]}}